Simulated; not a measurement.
{"formula": "VP2O4Cl7", "space_group": "P-1", "property": "relaxed structure and formation energy", "method": {"name": "r²SCAN+rVV10", "program": "dft", "known_error": "On crystals of molecules or chains in our tests, it missed measured formation enthalpies by 0.07 eV per atom and volumes by 3% on average. Its competing phases and elements may have used any of our builds. Put on one zero, their energies agreed within 0.13 meV per atom in nine of ten, but about one magnetic run in fifty ended in another state."}, "notes": ["The hull is built from a list of measured and predicted phases of these elements, in the same method. Most of those were relaxed by a learned potential and then loosely by DFT, which in a few left the potential's cell as it was.", "In our tests the cohesive energies of 22 transition metals missed by 0.4 eV per atom on average, and a compound carries its elements' errors in proportion.", "The cohesive energy is relative to free atoms, and not to free molecules.", "A label such as P1 counts that element's sites, in the structure's order.", "The formation energy is relative to bcc V, black P (measured enthalpies usually start from red P or else from white P, which lies higher), O₂ molecules and Cl₂ molecules.", "Our list of phases has no other structure of this formula, so none was compared.", "In a crystal of molecules, the gap in r²SCAN+rVV10 was typically 35 to 45% narrower than by G₀W₀ in our tests."], "structure": {"cell": {"a": 7.955, "b": 8.156, "c": 10.137, "alpha": 94.76, "beta": 103.22, "gamma": 106.36}, "sites": [["V", "2i", 0.1046, 0.1596, 0.3094], ["P", "2i", 0.1747, 0.8542, 0.4925], ["P", "2i", 0.2881, 0.2483, 0.82], ["O", "2i", 0.0134, 0.7884, 0.5481], ["O", "2i", 0.145, 0.0991, 0.7316], ["O", "2i", 0.2033, 0.0248, 0.4419], ["O", "2i", 0.2724, 0.326, 0.3524], ["Cl", "2i", 0.0884, 0.7474, 0.8374], ["Cl", "2i", 0.1568, 0.6693, 0.344], ["Cl", "2i", 0.1809, 0.0194, 0.1478], ["Cl", "2i", 0.2064, 0.372, 0.9573], ["Cl", "2i", 0.4023, 0.8716, 0.6327], ["Cl", "2i", 0.3939, 0.425, 0.7138], ["Cl", "2i", 0.4975, 0.1882, 0.9291]], "relaxed_in": "r²SCAN+rVV10", "before_relaxation": {"source": "a calculated one from the Materials Project", "space_group": "P-1", "cell": {"a": 8.413, "b": 8.569, "c": 10.748, "alpha": 92.05, "beta": 103.31, "gamma": 105.71}, "sites": [["V", "2i", 0.1018, 0.1521, 0.3075], ["P", "2i", 0.1653, 0.8538, 0.4979], ["P", "2i", 0.2926, 0.2462, 0.8145], ["O", "2i", 0.0189, 0.803, 0.5609], ["O", "2i", 0.1575, 0.1065, 0.7367], ["O", "2i", 0.1877, 0.011, 0.4359], ["O", "2i", 0.2638, 0.3101, 0.3471], ["Cl", "2i", 0.0751, 0.7511, 0.8366], ["Cl", "2i", 0.1407, 0.6689, 0.3688], ["Cl", "2i", 0.1763, 0.0188, 0.159], ["Cl", "2i", 0.217, 0.3665, 0.9415], ["Cl", "2i", 0.3854, 0.8696, 0.6253], ["Cl", "2i", 0.3928, 0.415, 0.7088], ["Cl", "2i", 0.4932, 0.1869, 0.9193]]}}, "values": {"formation_energy_eV_per_atom": -1.594, "energy_above_hull_meV_per_atom": 0, "cohesive_energy_eV_per_atom": 3.92, "band_gap_eV": 2.11, "gap_is_direct": false, "least_direct_gap_eV": 2.14, "density_g_per_cm3": 2.33, "volume_Å3_per_atom": 21.66, "magnetic_order": "none", "dimensions_of_bonding": 0, "is_polar": false, "nearest_neighbours_Å": {"P–O": 1.47, "V–O": 1.56, "P–Cl": 1.98, "V–Cl": 2.21}, "neighbours": {"V": "4 O (1 at 1.56, 2 at 1.97 and 1 at 2.38 Å) and 2 Cl at 2.21 and 2.22 Å [VO₄Cl₂ octahedron, uneven bonds, angles 78 to 100°]", "P1": "2 O at 1.50 Å (118° apart) and 2 Cl at 1.99 Å", "P2": "1 O at 1.47 Å and 3 Cl (2 at 1.98 and 1 at 1.99 Å)", "O1 and O3": "1 P at 1.50 Å and 1 V at 1.97 Å (P–O–V 144 to 146°)", "O2": "1 P at 1.47 Å and 1 V at 2.38 Å (P–O–V 153°)", "O4": "1 V at 1.56 Å", "Cl1 and Cl3": "1 V at 2.21 to 2.22 Å", "Cl2, Cl4, Cl5, Cl6 and Cl7": "1 P at 1.98 to 1.99 Å"}, "lowest_mixture_of_other_formulas": [{"formula": "POCl3", "space_group": "Pnma", "share_of_atoms": 0.429, "formation_energy_eV_per_atom": -1.275}, {"formula": "VP2O7", "space_group": "P-1", "share_of_atoms": 0.286, "formation_energy_eV_per_atom": -2.463, "structure_is_from": "Alexandria"}, {"formula": "VCl5", "space_group": "P-1", "share_of_atoms": 0.257, "formation_energy_eV_per_atom": -1.276, "structure_is_from": "the Materials Project"}, {"formula": "Cl2", "space_group": "Cmce", "share_of_atoms": 0.029, "formation_energy_eV_per_atom": -0.207, "structure_is_from": "the Materials Project"}], "energy_above_that_mixture_meV_per_atom": -10}, "notes_on_the_results": {"notes": ["DFT reaches this structure both by itself and after a learned potential has taken the relaxation's first steps. No distortion of lower symmetry was looked for, except any that an order of spins or orbitals brings, so the crystal may be unstable against one.", "Through its 4 O and 2 Cl, V shares corners with 3 P. Through its 2 O and 2 Cl, P1 shares corners with 2 V. Through its 1 O and 3 Cl, P2 shares a corner with 1 V.", "The strongest bonds, judged by their lengths, form separate V₂P₄O₈Cl₁₄ groups, and the shortest contact between those is O–Cl at 3.10 Å.", "No moments survive from a start with parallel spins.", "The band gap is indirect, from the zone-boundary point k = (−0.5, 0.5, 0.5) to Γ. The least direct gap lies at Γ. Here k is in the reciprocal axes of the conventional cell."]}, "run_times": {"relaxation_and_ground_state": ["The learned potential PET-OMat, first guess at the structure, which DFT may not use (28 atoms): 14 s on 4 vCPUs (AMD EPYC).", "r²SCAN+rVV10 single point, 2 runs (28 atoms, 18 k-points, spin-polarised): 34 to 43 s each on 4 vCPUs.", "r²SCAN+rVV10 relaxation, 2 runs (28 atoms): 30 s (12 k-points, 9 steps) and 1.9 min (18 k-points, 10 steps) on 4 vCPUs (Intel Xeon 6975P-C).", "r²SCAN+rVV10 relaxation, 2 runs (28 atoms, 2 steps): 7 s (18 k-points) and 26 s (75 k-points) on 16 vCPUs.", "r²SCAN+rVV10 relaxation (28 atoms, 12 k-points, 2 steps): 3 s on one H100 GPU.", "r²SCAN+rVV10 single point with band energies, 2 runs (28 atoms, 18 k-points): 14 s (bands at 44 k-points) and 34 s (bands at 88 k-points) on 16 vCPUs (Intel Xeon).", "r²SCAN+rVV10 single point with band energies (28 atoms, 18 k-points, bands at 15 k-points): 52 s on 4 vCPUs (Intel Xeon Platinum 8175M).", "Together these used 41 vCPU-minutes and 3 s of an H100."]}}